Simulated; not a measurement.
{"formula": "NdScO3", "space_group": "Pnma", "property": "the elastic constants, and the bulk, shear and Young's moduli", "method": {"name": "small strains, starting from the crystal as relaxed in PBEsol", "program": "our DFT code", "run_in": "PBEsol", "as_run": ["Our DFT code strained the relaxed crystal, in PBEsol."], "in_general": "The cell is strained slightly along each independent direction, its atoms are relaxed, and the elastic constants are read from the stresses, in the ground state's own method and magnetic order. The moduli are Hill's means for a dense polycrystal at 0 K. They say how a perfect crystal gives at first, and nothing of when it yields or breaks. Our DFT code, VASP or ABINIT gives the forces and stresses, and our own scripts fit the constants to them. Outside our DFT code they also relax the atoms, and they correct VASP's stress for its cutoff.", "caveats": ["Our PAW files hold the 4f electrons of Nd in the core, as those of a trivalent ion, so its 4f moments and levels are left out unless a method treats that shell by name."]}, "notes": ["Our DFT code strained the relaxed crystal, in PBEsol."], "values": {"bulk_modulus_in_GPa": 173, "shear_modulus_in_GPa": 85, "Young's_modulus_in_GPa": 220}, "structure": {"cell": {"a": 5.771, "b": 7.973, "c": 5.545}, "sites": [["Nd", "4c", 0.0572, 0.25, 0.4836], ["Sc", "4a", 0, 0, 0], ["O", "4c", 0.4597, 0.25, 0.6093], ["O", "8d", 0.2005, 0.558, 0.6995]], "relaxed_in": "PBEsol", "starting_structure": "a measured one from the Crystallography Open Database"}, "notes_on_the_results": {"notes": ["Elastic constants in GPa (atoms relaxed under strains of about 1%, x along a and y in the plane of a and b): C₁₁ = 285, C₁₂ = 116, C₁₃ = 133, C₂₂ = 260, C₂₃ = 114, C₃₃ = 288, C₄₄ = 86.0, C₅₅ = 83.8, C₆₆ = 103.", "A polycrystal, by Hill's mean: bulk modulus 173 GPa, shear modulus 85.3 GPa, Young's modulus 220 GPa, Poisson's ratio 0.29."]}, "run_times": {"this_calculation": ["Our DFT code, PBEsol relaxation in a fixed cell for the elastic constants, 6 runs (20 atoms, 72 k-points): from 8 s (4 steps) to 32 s (6 steps) on 16 vCPUs, summing to 1.9 min.", "Our DFT code, PBEsol relaxation in a fixed cell for the elastic constants (20 atoms, 72 k-points, 2 steps): 22 s on 4 vCPUs (Intel Xeon).", "Together these used 31 vCPU-minutes."]}}